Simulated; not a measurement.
{"formula": "Ir6Sn5B2", "space_group": "P-62m", "property": "plasma frequency and Fermi velocity", "method": {"name": "r²SCAN", "program": "The DFT code and BoltzTraP2 26.3.1", "known_error": "In our tests on 28 metals, its plasma frequencies missed the measured ones by 13% in the median and were mostly too high, most of all in the magnets Fe and FeSn, at 1.7 and 2.6 times the measured."}, "notes": ["BoltzTraP2 interpolated the bands from 528 irreducible k-points. The sums over the Fermi surface are at 300 K, without spin–orbit coupling. The plasma frequency is Drude's, unscreened. All electrons are taken to have one mean free path λ, which isn't calculated. Correlations that make electrons heavier are left out."], "structure": {"cell": {"a": 6.645, "c": 5.611}, "sites": [["Ir", "6i", 0.2536, 0, 0.2456], ["Sn", "2c", "1/3", "2/3", 0], ["Sn", "3g", 0.597, 0, 0.5], ["B", "1a", 0, 0, 0], ["B", "1b", 0, 0, 0.5]], "relaxed_in": "r²SCAN", "starting_structure": "a measured one from the Crystallography Open Database"}, "values": {"plasma_frequency_eV": 3.17, "rms_fermi_velocity_1e5_m_per_s": 5.71, "resistivity_times_mean_free_path_1e-16_ohm_m2": 29.6, "lowest_plasma_frequency_eV": 2.89, "highest_plasma_frequency_eV": 3.66, "resistivity_times_mean_free_path_along_best_axis_1e-16_ohm_m2": 21.1, "resistivity_times_mean_free_path_along_worst_axis_1e-16_ohm_m2": 37.1}, "ground_state": {"method": "r²SCAN", "program": "dft", "energy_above_hull_meV_per_atom": 0, "magnetic_order": "none"}, "notes_on_the_results": {"notes": ["The plasma frequency is 2.89 eV in the ab plane and 3.66 along c, with a root mean square of 3.17.", "The resistivity times λ is 37.1 × 10⁻¹⁶ Ω m² in the ab plane and 21.1 along c, with a harmonic mean of 29.6."]}, "run_times": {"this_property": ["r²SCAN single point with band energies (13 atoms, 252 k-points, bands at 40 k-points): 18 s on 4 vCPUs (AMD EPYC).", "r²SCAN single point with band energies, 6 runs (13 atoms, 252 k-points): from 17 s (bands at 98 k-points) to 45 s (bands at 320 k-points) on 16 vCPUs, summing to 3.2 min.", "BoltzTraP2, band interpolation and Boltzmann transport, 4 runs (13 atoms, 5 bands): from 4 s (98 irreducible k-points) to 6 s (528 irreducible k-points) on 4 vCPUs (AMD EPYC), summing to 20 s.", "Together these used 53 vCPU-minutes."]}}